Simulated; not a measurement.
{"formula": "CaNi2(PO4)2", "space_group": "R-3", "property": "relaxed structure and formation energy", "method": {"name": "r²SCAN+U (U = 2.4 eV on Ni)", "program": "dft", "known_error": "On oxides and halides with a U in our tests, it missed measured formation enthalpies by 0.03 eV per atom and volumes by 1% on average. Its competing phases and elements may have used any of our builds. Put on one zero, their energies agreed within 0.13 meV per atom in nine of ten, but about one magnetic run in fifty ended in another state."}, "notes": ["A learned potential took the relaxation's first steps, and DFT finished it. No distortion of lower symmetry was looked for, except any that an order of spins or orbitals brings, so the crystal may be unstable against one.", "The hull is built from a list of measured and predicted phases of these elements, in the same method. Most of those were relaxed by a learned potential and then loosely by DFT, which in a few left the potential's cell as it was.", "The energies of the metals with a U, and of O₂, F₂ and Cl₂, each have a shift that is fitted to measured formation enthalpies.", "A label such as O1 counts that element's sites, in the structure's order.", "The formation energy is relative to fcc Ca, Ni's fitted energy, black P (measured enthalpies usually start from red P or else from white P, which lies higher) and O₂'s fitted energy.", "In our tests on oxides of divalent Mn or Ni, the gap in r²SCAN with a U was mostly too narrow, by up to 1.8 eV.", "r²SCAN+U can choose the wrong magnetic order, or give one to a crystal that really has none."], "caution": "Some of these results are doubtful; see the notes after them.", "values": {"formation_energy_eV_per_atom": -2.366, "energy_above_hull_meV_per_atom": 42, "band_gap_eV": 4.33, "gap_is_direct": true, "least_direct_gap_eV": 4.33, "density_g_per_cm3": 4.17, "volume_Å3_per_atom": 10.64, "magnetic_order": "antiferromagnetic", "kind_of_order_is_decided_in_this_method": true, "net_moment_μB_per_formula_unit": 0.0, "dimensions_of_bonding": 3, "is_polar": false, "nearest_neighbours_Å": {"P–O": 1.5, "Ni–O": 2.05, "Ca–O": 2.76}, "neighbours": {"Ca": "12 O (6 at 2.76 and 6 at 2.80 Å) [CaO₁₂ cuboctahedron]", "Ni": "6 O (3 at 2.05 and 3 at 2.06 Å) and 3 Ni at 2.75 Å [NiO₆ octahedron, angles 84 to 96°]", "P": "4 O (1 at 1.50 and 3 at 1.56 Å)", "O1": "1 P at 1.50 Å and 3 Ca at 2.76 Å", "O2": "1 P at 1.56 Å, 2 Ni at 2.05 and 2.06 Å and 1 Ca at 2.80 Å"}, "shortest_distances_of_other_pairs_Å": {"Ca–Ni": 3.62}, "lowest_mixture_of_other_formulas": [{"formula": "Ni3(PO4)2", "space_group": "P2_1/c", "share_of_atoms": 0.667, "formation_energy_eV_per_atom": -1.996, "structure_is_from": "the Materials Project"}, {"formula": "Ca3(PO4)2", "space_group": "R3", "share_of_atoms": 0.333, "formation_energy_eV_per_atom": -3.229, "structure_is_from": "the Materials Project"}], "energy_above_that_mixture_meV_per_atom": 42}, "structure": {"cell": {"a": 4.758, "c": 21.163}, "sites": [["Ca", "3a", 0, 0, 0], ["Ni", "6c", 0, 0, 0.1711], ["P", "6c", 0, 0, 0.4179], ["O", "6c", 0, 0, 0.3469], ["O", "18f", 0.0155, 0.3664, 0.2245]], "relaxed_in": "r²SCAN+U (U = 2.4 eV on Ni)", "before_relaxation": {"source": "a calculated one from the Open Quantum Materials Database", "space_group": "R-3", "cell": {"a": 4.729, "c": 21.009}, "sites": [["Ca", "3a", 0, 0, 0], ["Ni", "6c", 0, 0, 0.1711], ["P", "6c", 0, 0, 0.4174], ["O", "6c", 0, 0, 0.3454], ["O", "18f", 0.0127, 0.3628, 0.2248]]}}, "notes_on_the_results": {"notes": ["Through its 12 O, Ca shares faces with 2 Ni, edges with 6 Ca and 6 P, and corners with 6 Ni. Through its 6 O, Ni shares a face with 1 Ca, edges with 3 Ni, and corners with 3 Ca and 6 P. Through its 4 O, P shares edges with 3 Ca, and corners with 6 Ni.", "Another structure of this formula, one from the Materials Project in space group C2/c, lies 29 meV per atom below the crystal. That structure has a formation energy of −2.395 eV per atom and 11.8 Å³ per atom, and is listed with 52 atoms in its primitive cell. On its own mesh of k-points, that structure's gap is 3.1 eV in r²SCAN+U (a full calculation may find another magnetic order, and a gap that differs by about 1 eV).", "In rougher runs, whose k-points may differ, another magnetic order lies only 0.4 meV per Ni above the one that is given, and has a gap in r²SCAN+U that is about 0.3 eV narrower.", "Occupations of the d shells' natural orbitals, out of 1 for each spin, with U = 2.4 eV on Ni: Ni, majority 1.00 × 5 and minority 1.00 × 3, 0.13 × 2.", "The band gap is direct, at a point near k = (0.61, −0.33, 0.2). Here k is in the reciprocal axes of the conventional cell."]}, "run_times": {"relaxation_and_ground_state": ["The learned potential PET-OMat, first guess at the structure, which DFT may not use (13 atoms): 7 s on 4 vCPUs (AMD EPYC).", "r²SCAN+U single point, 9 runs: from 4 s (13 atoms, 49 k-points, light settings) to 10 s (13 atoms, 49 k-points, spin-polarised, light settings) on 4 vCPUs, summing to 70 s.", "r²SCAN+U single point, 6 runs (spin-polarised): from 6 s (26 atoms, 32 k-points, light settings) to 11 s (13 atoms, 320 k-points) on 16 vCPUs, summing to 46 s.", "r²SCAN+U relaxation (13 atoms, 81 k-points, spin-polarised, 7 steps): 10 s on 16 vCPUs (AMD EPYC).", "r²SCAN+U single point with band energies, 3 runs (13 atoms, 320 k-points, spin-polarised): from 11 s (bands at 19 k-points) to 39 s (bands at 69 k-points) on 16 vCPUs, summing to 64 s.", "Together these used 37 vCPU-minutes."]}}